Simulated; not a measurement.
{"formula": "V2W4Mo", "space_group": "P1", "property": "electric field gradients and quadrupole couplings", "method": {"name": "r²SCAN", "program": "dft", "known_error": "In our tests on 74 crystals, 83 quadrupole couplings of various elements lay typically 10% from the measured ones, and within 25% four times in five, though small ones can be far off."}, "notes": ["The gradients are for atoms at rest. Vzz is the tensor's principal value of largest size. A coupling is the size of eQVzz/h, for the isotope's tabulated quadrupole moment Q (Stone, IAEA, INDC(NDS)-0833, 2021). A site's number counts its element's sites in the structure's order.", "Spin–orbit coupling is left out, which can move the gradients at and beside W. In our tests it moved some heavy elements' by next to nothing, and Bi's in Bi₂Se₃ by over half."], "caution": "Some of these results are doubtful; see the notes after them.", "structure": {"cell": {"a": 5.166, "b": 6.775, "c": 6.79, "alpha": 99.13, "beta": 101.93, "gamma": 110.26}, "sites": [["V", "1a", 0, 0, 0], ["V", "1a", 0.0016, 0.5026, 0.4992], ["V", "1a", 0.2852, 0.857, 0.2831], ["V", "1a", 0.4273, 0.7871, 0.9281], ["W", "1a", 0.144, 0.4321, 0.1437], ["W", "1a", 0.1441, 0.9267, 0.6428], ["W", "1a", 0.2849, 0.3604, 0.786], ["W", "1a", 0.4272, 0.2846, 0.4267], ["W", "1a", 0.5682, 0.715, 0.5719], ["W", "1a", 0.5687, 0.2107, 0.0711], ["W", "1a", 0.7181, 0.6474, 0.2139], ["W", "1a", 0.8618, 0.5771, 0.8569], ["Mo", "1a", 0.7152, 0.1426, 0.7139], ["Mo", "1a", 0.8562, 0.0717, 0.3542]], "relaxed_in": "r²SCAN", "starting_structure": "a calculated one from the Alexandria database"}, "values": {"sites": {"V1": {"Vzz_1e21_V_per_m2": 0.72, "asymmetry": 0.83, "Vzz_axis": "at 84° to its shortest bond (to W)", "isotope": "51V", "quadrupole_coupling_size_MHz": 0.911, "highest_NQR_line_MHz": 0.181}, "V2": {"Vzz_1e21_V_per_m2": -0.36, "asymmetry": 0.84, "Vzz_axis": "at 75° to its shortest bond (to W)", "isotope": "51V", "quadrupole_coupling_size_MHz": 0.458, "highest_NQR_line_MHz": 0.091}, "V3": {"Vzz_1e21_V_per_m2": -0.5, "asymmetry": 0.29, "Vzz_axis": "towards a neighbouring W", "isotope": "51V", "quadrupole_coupling_size_MHz": 0.633, "highest_NQR_line_MHz": 0.135}, "V4": {"Vzz_1e21_V_per_m2": 0.61, "asymmetry": 0.73, "Vzz_axis": "at 89° to its shortest bond (to W)", "isotope": "51V", "quadrupole_coupling_size_MHz": 0.766, "highest_NQR_line_MHz": 0.155}, "W1": {"Vzz_1e21_V_per_m2": 4.23, "asymmetry": 0.52}, "W2": {"Vzz_1e21_V_per_m2": -2.66, "asymmetry": 0.68}, "W3": {"Vzz_1e21_V_per_m2": -2.82, "asymmetry": 0.39}, "W4": {"Vzz_1e21_V_per_m2": 3.54, "asymmetry": 0.84}, "W5": {"Vzz_1e21_V_per_m2": null}, "W6": {"Vzz_1e21_V_per_m2": 1.68, "asymmetry": 0.75}, "W7": {"Vzz_1e21_V_per_m2": -4.68, "asymmetry": 0.79}, "W8": {"Vzz_1e21_V_per_m2": -3.74, "asymmetry": 0.85}, "Mo1": {"Vzz_1e21_V_per_m2": -1.14, "asymmetry": 0.29, "isotope": "95Mo", "quadrupole_coupling_size_MHz": 0.609, "highest_NQR_line_MHz": 0.18}, "Mo2": {"Vzz_1e21_V_per_m2": -1.25, "asymmetry": 0.58, "isotope": "95Mo", "quadrupole_coupling_size_MHz": 0.665, "highest_NQR_line_MHz": 0.189}}}, "ground_state": {"method": "r²SCAN", "program": "dft", "energy_above_hull_meV_per_atom": 14, "magnetic_order": "none"}, "notes_on_the_results": {"notes": ["In 10²¹ V/m², Vzz comes out as −0.7 (asymmetry 0.51) at W5. That isn't given as a value, since it changes much with the k-points.", "At V1, a coarser mesh of k-points changes the gradient by 7%.", "At V2, a coarser mesh of k-points changes the gradient by 13%.", "At V3, a coarser mesh of k-points changes the gradient by 10%.", "At V4, a coarser mesh of k-points changes the gradient by 7%.", "By Löwdin's projections, V1's d orbitals hold 3.91 electrons, and dxy + dx²−y² − (dxz + dyz)/2 − dz² is +0.02, with z along the axis of Vzz; V3's d orbitals hold 3.92 electrons, and dxy + dx²−y² − (dxz + dyz)/2 − dz² is −0.01, with z along the axis of Vzz; V4's d orbitals hold 3.94 electrons, and dxy + dx²−y² − (dxz + dyz)/2 − dz² is +0.01, with z along the axis of Vzz. These counts move charge from anions to cations, so they compare only between sites with like neighbours, and to about 0.03 electron. A positive imbalance makes Vzz more positive, but uneven p orbitals, which aren't counted, often outweigh it.", "At W1, W2, W3, W4, W6, W7, W8, Mo1 and Mo2, a coarser mesh of k-points may change the gradient by up to a quarter, or by 0.04 × 10²¹ V/m² where it is small.", "We haven't compared a gradient at W1, W2, W3, W4, W6, W7 and W8 with measurement, so the known error doesn't cover it.", "Where the asymmetry is near 1, Vzz's sign and axis say little."]}, "run_times": {"this_property": ["r²SCAN single point with electric field gradients, 2 runs (14 atoms): 59 s (480 k-points) and 1.9 min (1,040 k-points) on 16 vCPUs (AMD EPYC).", "r²SCAN single point (14 atoms, 480 k-points): 78 s on 16 vCPUs (AMD EPYC).", "Together these used 66 vCPU-minutes."]}}